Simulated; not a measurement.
{"formula": "Sc3IrGa2Al3", "space_group": "P-62m", "property": "optical response and colour of a metal", "method": {"name": "r²SCAN", "program": "dft", "known_error": "In our tests on 21 metals, its reflectance near 633 nm missed the measured one by 4 percentage points in the median, but by 19 to 28 in copper, TiN and AuAl₂, and in an earlier test by 38 in VN."}, "notes": ["The spectrum is that of independent particles, without local fields or spin–orbit coupling. The free electrons' damping isn't calculated, but taken as 0.1 eV. The transitions between bands are smeared by 0.1 eV, and their lifetimes, which would smooth peaks and dips, are left out.", "A reflectance is a flat surface's at normal incidence, and the colour is that of its mirror reflection in daylight. They and ε are means over polarisations. The film is free-standing and has that mean ε, and the sunlight is AM1.5G. The sphere is far smaller than the wavelength, and a value for a range is a mean over photon energy.", "The lowest plasmon is taken as the first energy at which ε₁ rises through zero with an ε₂ under 2, or under 5 if that zero is sharp. The strongest peak of energy loss can lie far higher. Over 8 eV ε₁ often grazes zero, so the plasmon can be many eV wide, and another zero could have counted. Its energy hasn't been tested against measurement."], "values": {"unscreened_plasma_energy_of_free_electrons_eV": 3.05, "least_unscreened_plasma_energy_over_polarisations_eV": 2.94, "polarisation_of_plasmon_and_onset": "none, as they are those of the mean ε", "lowest_plasmon_eV": 15.63, "interband_onset_eV": null, "reflectance_percent": {"450 nm": 48, "550 nm": 56, "633 nm": 53, "650 nm": 51}, "permittivity_at_633_nm": {"ε1": 9.3, "ε2": 25}, "interband_ε2": {"0.5 eV": 48, "0.75 eV": 34, "1 eV": 28, "1.25 eV": 22, "1.5 eV": 19, "2 eV": 26, "3 eV": 13, "5 eV": 9.9}, "colour_CIELAB": {"L*": 79, "a*": -2, "b*": 7, "C*": 7}, "sunlight_absorbed_by_an_opaque_piece_percent": 47, "daylight_through_a_10_nm_film_percent": 21, "width_of_hyperbolic_range_eV": 0.0, "absorption_of_a_small_sphere_in_water_um2_per_um3": {"400 to 700 nm": 14, "700 to 1350 nm": 5.6}, "mean_interband_ε2_from_800_to_2500_nm": 29}, "structure": {"cell": {"a": 6.656, "c": 4.118}, "sites": [["Sc", "3f", 0.4191, 0, 0], ["Ir", "1a", 0, 0, 0], ["Ga", "2d", "1/3", "2/3", 0.5], ["Al", "3g", 0.7635, 0, 0.5]], "relaxed_in": "r²SCAN", "starting_structure": "a guess, made by putting other elements into another crystal's structure, and relaxing or resizing it with learned potentials"}, "ground_state": {"method": "r²SCAN", "program": "dft", "energy_above_hull_meV_per_atom": 0, "magnetic_order": "none"}, "notes_on_the_results": {"notes": ["The free electrons' plasma energy is 3.05 eV (2.9 across c and 3.2 along c). The mean ε₁ first rises through zero at 0.43 eV, but with an ε₂ of 56 that is too damped to count as a plasmon. The lowest zero that is sharp, or has little loss, is the plasmon at 15.63 eV.", "Up to 8 eV, the mean ε₂ of the transitions between bands has local peaks of 48 at 0.5 eV and 26 at 2.0 eV. It is already over 1 at 0.3 eV, the lowest energy that is looked at, so no onset is given. A clear window, in which it stays under 1 just above the plasmon, is looked for only where the plasmon lies under 5 eV.", "At 633 nm, by axis, ε is 6.8 + 28i across c and 14 + 17i along c. Depending on the polarisation, it reflects 56% across c and 46% along c, a contrast of 10 points.", "The absorption of a small sphere of it in water has no strong, clear peak between 0.5 and 5 eV, but rises to 54 μm² per μm³ by 5 eV. The sphere's plasmon needs ε₁ near −3.5 and a small ε₂.", "From 0.37 eV to 1.27 eV, ε₁ is negative for one polarisation and positive for another, and that is the widest of several such stretches. But to count as hyperbolic it has to be larger in size than ε₂ in both, and no such range is 0.05 eV wide. Within that stretch it comes nearest at 1.13 eV, where ε is 8.1 + 28i across c and −4.9 + 17i along c."]}, "run_times": {"this_property": ["r²SCAN single point with independent-particle optics (9 atoms, 539 k-points, 110 bands, k·p interpolation between the k-points): 72 s on 4 vCPUs (AMD EPYC)."]}}